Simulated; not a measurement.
{"material": "amorphous As₃₈Ge₁₃Se₄₉", "nominal_atomic_percent": {"As": 38.0, "Ge": 13.0, "Se": 49.0}, "how_its_cells_were_made": "A learned potential (a NEP) cooled 6 melts of about 100 atoms (starting temperature 1200 K) at 0.7 K/ps, under 0.3 GPa, and another, PET-MAD, annealed them. VASP, in r²SCAN+rVV10 without spin, then relaxed each glass's atoms and volume at 0 K. The melts were cooled under a load, which was chosen to bring six trial glasses near their measured densities. So fast a quench leaves more disorder than a real glass has, and the composition may really crystallise or unmix.", "cell": "Number 2 of 6. One cell's values scatter about the glass's.", "atoms_in_the_cell": {"As": 38, "Ge": 13, "Se": 49}, "structure": {"method": "A learned potential's quench, last relaxed in r²SCAN+rVV10 by our DFT code.", "cubic_cell_side_angstrom": 14.187, "positions_angstrom": {"As": [[12.85, 12.46, 12.16], [7.91, 2.36, 9.13], [13.3, 6.43, 11.41], [5.33, 7.8, 4.22], [3.06, 9.99, 14.04], [0.62, 11.82, 4.47], [0.89, 3.76, 3.99], [9.81, 5.24, 13.05], [11.29, 0.89, 9.35], [10.38, 12.2, 11.82], [5.63, 2.18, 10.09], [14.11, 9.38, 9.73], [11.46, 3.48, 4.09], [8.6, 2.16, 2.09], [1.39, 1.1, 12.57], [12.48, 13.69, 6.4], [1.06, 0.67, 8.51], [9.28, 12.79, 3.11], [1.53, 6.65, 1.6], [13.13, 11.72, 9.81], [2.79, 4.85, 2.83], [0.68, 8.34, 11.93], [13.54, 8.68, 6.3], [8.9, 0.13, 9.57], [2.25, 12.77, 2.83], [0.91, 4.15, 13.31], [8.0, 0.56, 3.9], [8.69, 13.82, 7.1], [13.17, 4.29, 2.45], [12.05, 8.08, 10.01], [4.41, 0.9, 4.62], [6.9, 6.86, 8.2], [12.28, 7.01, 7.74], [5.77, 10.94, 9.84], [7.17, 5.84, 5.92], [7.18, 11.44, 3.16], [5.85, 0.43, 2.67], [12.91, 0.56, 11.2]], "Ge": [[3.29, 8.38, 1.76], [3.9, 5.85, 4.85], [0.83, 10.72, 0.71], [6.57, 2.33, 12.36], [3.93, 8.09, 9.96], [6.51, 5.63, 11.41], [10.54, 3.1, 12.06], [10.03, 6.87, 6.73], [4.79, 13.06, 12.82], [10.16, 9.48, 4.31], [0.47, 5.51, 5.61], [3.78, 13.45, 7.5], [9.52, 10.72, 0.67]], "Se": [[4.32, 11.85, 0.67], [5.35, 7.16, 1.87], [3.35, 9.2, 3.99], [13.23, 4.86, 7.48], [13.34, 9.59, 13.69], [13.54, 7.23, 4.42], [1.65, 12.54, 8.04], [1.66, 3.14, 11.25], [9.37, 4.2, 3.12], [9.46, 13.1, 0.72], [3.17, 1.56, 7.63], [7.3, 1.59, 6.89], [2.45, 6.03, 13.64], [11.78, 6.57, 13.31], [12.23, 1.81, 13.16], [10.73, 11.45, 9.54], [8.08, 10.33, 5.1], [5.63, 13.18, 8.97], [2.27, 0.87, 3.51], [3.45, 10.4, 10.32], [8.81, 1.52, 12.52], [10.53, 0.87, 6.02], [8.86, 5.94, 10.93], [0.37, 9.97, 2.97], [5.2, 4.52, 9.75], [2.87, 13.54, 11.53], [11.17, 3.23, 9.76], [7.44, 9.89, 1.35], [8.74, 8.46, 7.9], [9.95, 9.97, 12.65], [11.19, 9.91, 2.2], [4.55, 12.81, 5.34], [1.99, 2.34, 0.37], [5.59, 7.81, 11.68], [9.09, 4.7, 6.92], [12.84, 13.13, 4.08], [2.06, 6.76, 10.06], [2.42, 6.26, 6.67], [6.6, 11.78, 11.92], [5.41, 4.22, 5.86], [12.37, 2.03, 2.43], [5.54, 0.83, 13.9], [6.28, 4.43, 13.43], [4.98, 8.21, 7.76], [6.27, 2.79, 2.21], [0.7, 13.08, 0.96], [13.99, 1.38, 6.57], [11.64, 10.15, 6.1], [10.01, 7.14, 4.38]]}}, "density": {"method": "The volume that VASP's r²SCAN+rVV10 gave after the learned potential's quench.", "known_error": "It was about 4% under the measured density in 32 chalcogenide glasses and films.", "g_per_cm3": 4.46}, "thermal_conductivity": {"method": "Calculated by the harmonic theory of Allen and Feldman, in r²SCAN+rVV10 without spin, by our plane-wave PAW DFT code. That relaxed the cell's atoms again at its volume, to 0.003 eV/Å, and found its force constants by perturbation theory, at 300 eV and Γ. They were interpolated to 4×4×4 wavevectors, with the long-ranged forces of the Born charges. A mode's diffusivity sums its couplings to the others by the heat flux, and we gave that sum's delta function a Gaussian's standard deviation of 0.41 meV, which is four spacings of the lower half of the modes. The modes have Bose–Einstein statistics, and the structure is frozen at every temperature. Anharmonicity, the long free paths of sound waves, any electrons' heat and a film's interfaces are left out.", "known_error": "It usually reads low, and it failed its check on changes. For about 35 chalcogenide glasses and films at room temperature, it gave a median of about 0.75 of the measured value, and 0.6 to 1.15 for eight in ten. Most bulk selenides read about 0.7, as did Ge₂Sb₂Te₅, the best-measured film, while one laboratory's films and two Te-rich glasses mostly read high. It followed the changes among bulk Ge–Ga–Se glasses, but among like tellurides it did worse than assuming none. Other temperatures are unchecked, and many such glasses soften or crystallise below 600 K.", "cautions": ["Some of these results are doubtful; see the notes after them."], "at_300_k_w_per_m_k": 0.163, "along_x_y_and_z_at_300_k_w_per_m_k": [0.174, 0.166, 0.148], "by_temperature_w_per_m_k": {"100 K": 0.146, "150 K": 0.155, "200 K": 0.159, "250 K": 0.161, "300 K": 0.163, "400 K": 0.164, "500 K": 0.165, "600 K": 0.165}, "notes_on_the_results": {"cautions": ["In this cell, some interpolated modes away from Γ are imaginary, and are left out."]}}, "dielectric_response": {"method": "Perturbation theory in r²SCAN+rVV10 by our DFT code, on one shifted k-point, with the ions' part from the harmonic modes at Γ. One soft mode can dominate that part in a cell.", "known_error": "These weren't checked against measurements, and defect levels in a quenched cell's gap can inflate them. In 99 chalcogenide cells the electronic constant was a median 6% above that of a method in VASP, and the static one 9%. In this cell, the program warned that the k-points may be too few for this response.", "electronic_dielectric_constant": 8.5, "static_dielectric_constant": 12.2, "mean_born_charges_e": {"As": 0.87, "Ge": 2.34, "Se": -1.3}}, "run_times": ["r²SCAN+rVV10 relaxation, perturbation theory with a field and Allen–Feldman sums in our DFT code (100 atoms): 927 s on 16 vCPUs (AMD EPYC)."]}